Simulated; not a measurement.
{"formula": "BaPd2Sb2", "space_group": "P2_1/m", "property": "band gap", "method": {"name": "HSE06, without phonons or spin–orbit coupling, but for the values that name the coupling", "program": "dft", "known_error": "In our tests HSE06 closed several narrow gaps, of up to 0.3 eV, and an optical one of 0.75 eV. A zero can also be false where the real crystal has a lower symmetry."}, "values": {"band_gap_eV": 0.0, "band_gap_with_spin_orbit_eV": 0.0}, "structure": {"cell": {"a": 4.761, "b": 4.737, "c": 10.713, "beta": 90.79}, "sites": [["Ba", "2e", 0.246, 0.25, 0.2446], ["Pd", "2e", 0.249, 0.25, 0.6234], ["Pd", "2e", 0.781, 0.25, 0.0003], ["Sb", "2e", 0.2683, 0.25, 0.8773], ["Sb", "2e", 0.7471, 0.25, 0.4998]], "relaxed_in": "r²SCAN+rVV10", "starting_structure": "a calculated one from the Alexandria database"}, "ground_state": {"method": "r²SCAN+rVV10", "program": "dft", "energy_above_hull_meV_per_atom": 0, "band_gap_eV": 0.0, "band_gap_with_spin_orbit_eV": 0.0, "magnetic_order": "none"}, "notes_on_the_results": {"notes": ["When HSE06 is made self-consistent with spin–orbit coupling, there is still no gap."]}, "run_times": {"this_property": ["HSE06 single point with band energies (10 atoms, 64 k-points, bands at 6 k-points): 66 s on 16 vCPUs (Intel Xeon).", "r²SCAN+SOC single point with band energies (10 atoms, 120 k-points, with a search for the band edges over many further k-points): 35 s on 16 vCPUs (Intel Xeon).", "HSE06+SOC single point with band energies (10 atoms, 64 k-points, bands at 4 k-points): 4.3 min on 32 vCPUs (Intel Xeon).", "r²SCAN single point (10 atoms, 40 k-points): 9 s on 4 vCPUs (Intel Xeon).", "r²SCAN single point (10 atoms, 384 k-points): 31 s on 16 vCPUs (Intel Xeon).", "r²SCAN single point with band energies (10 atoms, 196 k-points, bands at 265 k-points): 20 s on 16 vCPUs (Intel Xeon).", "Together these used 3.0 vCPU-hours."]}}